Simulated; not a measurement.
{"series": "A film of a wurtzite-type crystal (0001), 8 cation planes thick, at the polar bulk's lattice, between RuAl(110) electrodes", "what_changes": "the film", "about": "These values are gathered from the members' own records, and the series may have further members that aren't given here. A pair of members is compared in the methods that have both. The methods disagree on it if two put it in opposite orders, each by more than any stated margin, and it's otherwise too close to tell if one is within that margin. Signs are counted likewise. A percentage is null where the mean size is within the margin. Agreement between methods doesn't show that they're right.", "quantities": [{"quantity": "the electron barrier at the top electrode, with the polarisation pointing towards it, with HSE06's band edges, in eV", "methods_and_checks": ["Each is a shorted, periodic stack at 0 K, relaxed in r²SCAN+rVV10 in VASP from one domain, with interfaces that the learned potential PET-MAD proposed. The other methods are single points on that structure. The electrodes are strained onto the film, by amounts and in cells that can differ between members. An alloy is one ordered arrangement. A stack with an electrode of pure Fe, Co or Ni has collinear spin, and any other has no spin, even if it's magnetic. A barrier is the distance from the Fermi level to the film's band edge, extrapolated to its outermost cations along the straight line of the electrostatic potential at its middle's atoms, whose slope is the field. In a polar (001) fluorite that line is fitted with a tail from each face, which falls to 31% a plane, so its field is the one that the middle would have without the faces' distortions. The values with HSE06's edges are r²SCAN+rVV10's, moved by HSE06's shift of the edge in the film's bulk, so for one bulk their changes are r²SCAN+rVV10's own. These ideal interfaces miss our marks against measured ones, which are rough, oxidised and full of defects. Our 52 barriers with HSE06's edges are a mean of 0.6 eV (28%) off, counting three that we couldn't calculate as wholly wrong, and their changes between electrodes 0.47 eV (94%), with 71% of signs right. In GaN the Fermi level always came out too near the valence band, by up to 1.2 eV. In our own tests, HSE06 in the whole stack differed from its edges alone by a mean of 0.15 eV, and by up to 0.7 (25%). An electrode twice as thick moved two stacks' barriers by up to 0.07 eV (3%), and Quantum ESPRESSO matched VASP's PBEsol barriers to a mean of 0.01 eV (under 1%). Faces of nearly the same energy can have very different barriers, and the search can miss a lower one. Between HfO₂, Hf₀.₅Zr₀.₅O₂ and ZrO₂ on one electrode, beyond the usual shift between those films, 30% of the barriers differed by over 0.25 eV (14% of their mean), and the worst by 2.5 eV, which can reverse the change on switching. So such a difference may come from the face that was found, and not from the film or electrode."], "members": [{"member": "AlN", "note": "Its cell has 83 Å², with an electrode strained by up to 6%. It has doubts on a distorted electrode.", "HSE06's edges on r²SCAN+rVV10's line-up": 3.1}, {"member": "GaN", "note": "Its cell has 44 Å², with an electrode strained by up to 8%. The film is reconstructed at the face that the polarisation points towards, which can move a barrier by several tenths of an eV.", "HSE06's edges on r²SCAN+rVV10's line-up": 1.66}, {"member": "ZnO", "note": "Its cell has 45 Å², with an electrode strained by up to 6%. It has doubts on a distorted electrode and the k-mesh. ", "HSE06's edges on r²SCAN+rVV10's line-up": 0.66}]}, {"quantity": "the electron barrier at the top electrode, with the polarisation pointing towards it, in eV", "methods_and_checks": ["Each is a shorted, periodic stack at 0 K, relaxed in r²SCAN+rVV10 in VASP from one domain, with interfaces that the learned potential PET-MAD proposed. The other methods are single points on that structure. The electrodes are strained onto the film, by amounts and in cells that can differ between members. An alloy is one ordered arrangement. A stack with an electrode of pure Fe, Co or Ni has collinear spin, and any other has no spin, even if it's magnetic. A barrier is the distance from the Fermi level to the film's band edge, extrapolated to its outermost cations along the straight line of the electrostatic potential at its middle's atoms, whose slope is the field. In a polar (001) fluorite that line is fitted with a tail from each face, which falls to 31% a plane, so its field is the one that the middle would have without the faces' distortions. These ideal interfaces miss our marks against measured ones, which are rough, oxidised and full of defects. Our 52 barriers with HSE06's edges are a mean of 0.6 eV (28%) off, counting three that we couldn't calculate as wholly wrong, and their changes between electrodes 0.47 eV (94%), with 71% of signs right. In GaN the Fermi level always came out too near the valence band, by up to 1.2 eV. In our own tests, HSE06 in the whole stack differed from its edges alone by a mean of 0.15 eV, and by up to 0.7 (25%). An electrode twice as thick moved two stacks' barriers by up to 0.07 eV (3%), and Quantum ESPRESSO matched VASP's PBEsol barriers to a mean of 0.01 eV (under 1%). Faces of nearly the same energy can have very different barriers, and the search can miss a lower one. Between HfO₂, Hf₀.₅Zr₀.₅O₂ and ZrO₂ on one electrode, beyond the usual shift between those films, 30% of the barriers differed by over 0.25 eV (14% of their mean), and the worst by 2.5 eV, which can reverse the change on switching. So such a difference may come from the face that was found, and not from the film or electrode."], "members": [{"member": "AlN", "note": "Its cell has 83 Å², with an electrode strained by up to 6%. It has doubts on a distorted electrode.", "r²SCAN+rVV10": 3.0, "PBEsol": 2.5, "LDA": 2.58, "RPBE": 2.6, "TASK": 3.84}, {"member": "GaN", "note": "Its cell has 44 Å², with an electrode strained by up to 8%. The film is reconstructed at the face that the polarisation points towards, which can move a barrier by several tenths of an eV.", "r²SCAN+rVV10": 1.29, "PBEsol": 1.01, "LDA": 1.06, "RPBE": 1.09}, {"member": "ZnO", "note": "Its cell has 45 Å², with an electrode strained by up to 6%. It has doubts on a distorted electrode and the k-mesh. ", "r²SCAN+rVV10": 0.21, "PBEsol": -0.06, "LDA": -0.04, "RPBE": 0.08}], "agreement": {"margin": 0.05, "all methods": {"on_each_member's_sign": {"agree": 2, "disagree": 1}, "on_each_pair's_order": {"agree": 3, "disagree": 0}}, "PBEsol against r²SCAN+rVV10": {"on_each_member's_sign": {"agree": 2, "disagree": 1}, "on_each_pair's_order": {"agree": 3, "disagree": 0}, "mean_difference": -0.35, "mean_absolute_difference_as_percent_of_the_mean_size": 23.3, "mean_absolute_difference_in_changes_between_members_as_percent_of_their_mean_size": 8.2}, "LDA against r²SCAN+rVV10": {"on_each_member's_sign": {"agree": 2, "disagree": 0, "too_close_to_tell": 1}, "on_each_pair's_order": {"agree": 3, "disagree": 0}, "mean_difference": -0.3, "mean_absolute_difference_as_percent_of_the_mean_size": 20.0, "mean_absolute_difference_in_changes_between_members_as_percent_of_their_mean_size": 6.8}, "RPBE against r²SCAN+rVV10": {"on_each_member's_sign": {"agree": 3, "disagree": 0}, "on_each_pair's_order": {"agree": 3, "disagree": 0}, "mean_difference": -0.243, "mean_absolute_difference_as_percent_of_the_mean_size": 16.2, "mean_absolute_difference_in_changes_between_members_as_percent_of_their_mean_size": 9.7}}}, {"quantity": "the electron barrier at the top electrode, with the polarisation pointing away from it, with HSE06's band edges, in eV", "methods_and_checks": ["Each is a shorted, periodic stack at 0 K, relaxed in r²SCAN+rVV10 in VASP from one domain, with interfaces that the learned potential PET-MAD proposed. The other methods are single points on that structure. The electrodes are strained onto the film, by amounts and in cells that can differ between members. An alloy is one ordered arrangement. A stack with an electrode of pure Fe, Co or Ni has collinear spin, and any other has no spin, even if it's magnetic. A barrier is the distance from the Fermi level to the film's band edge, extrapolated to its outermost cations along the straight line of the electrostatic potential at its middle's atoms, whose slope is the field. In a polar (001) fluorite that line is fitted with a tail from each face, which falls to 31% a plane, so its field is the one that the middle would have without the faces' distortions. The values with HSE06's edges are r²SCAN+rVV10's, moved by HSE06's shift of the edge in the film's bulk, so for one bulk their changes are r²SCAN+rVV10's own. These ideal interfaces miss our marks against measured ones, which are rough, oxidised and full of defects. Our 52 barriers with HSE06's edges are a mean of 0.6 eV (28%) off, counting three that we couldn't calculate as wholly wrong, and their changes between electrodes 0.47 eV (94%), with 71% of signs right. In GaN the Fermi level always came out too near the valence band, by up to 1.2 eV. In our own tests, HSE06 in the whole stack differed from its edges alone by a mean of 0.15 eV, and by up to 0.7 (25%). An electrode twice as thick moved two stacks' barriers by up to 0.07 eV (3%), and Quantum ESPRESSO matched VASP's PBEsol barriers to a mean of 0.01 eV (under 1%). Faces of nearly the same energy can have very different barriers, and the search can miss a lower one. Between HfO₂, Hf₀.₅Zr₀.₅O₂ and ZrO₂ on one electrode, beyond the usual shift between those films, 30% of the barriers differed by over 0.25 eV (14% of their mean), and the worst by 2.5 eV, which can reverse the change on switching. So such a difference may come from the face that was found, and not from the film or electrode."], "members": [{"member": "AlN", "note": "Its cell has 83 Å², with an electrode strained by up to 6%. It has doubts on a distorted electrode.", "HSE06's edges on r²SCAN+rVV10's line-up": 2.75}, {"member": "GaN", "note": "Its cell has 44 Å², with an electrode strained by up to 8%. The film is reconstructed at the face that the polarisation points towards, which can move a barrier by several tenths of an eV.", "HSE06's edges on r²SCAN+rVV10's line-up": 1.26}, {"member": "ZnO", "note": "Its cell has 45 Å², with an electrode strained by up to 6%. It has doubts on a distorted electrode and the k-mesh. ", "HSE06's edges on r²SCAN+rVV10's line-up": -0.57}]}, {"quantity": "the electron barrier at the top electrode, with the polarisation pointing away from it, in eV", "methods_and_checks": ["Each is a shorted, periodic stack at 0 K, relaxed in r²SCAN+rVV10 in VASP from one domain, with interfaces that the learned potential PET-MAD proposed. The other methods are single points on that structure. The electrodes are strained onto the film, by amounts and in cells that can differ between members. An alloy is one ordered arrangement. A stack with an electrode of pure Fe, Co or Ni has collinear spin, and any other has no spin, even if it's magnetic. A barrier is the distance from the Fermi level to the film's band edge, extrapolated to its outermost cations along the straight line of the electrostatic potential at its middle's atoms, whose slope is the field. In a polar (001) fluorite that line is fitted with a tail from each face, which falls to 31% a plane, so its field is the one that the middle would have without the faces' distortions. These ideal interfaces miss our marks against measured ones, which are rough, oxidised and full of defects. Our 52 barriers with HSE06's edges are a mean of 0.6 eV (28%) off, counting three that we couldn't calculate as wholly wrong, and their changes between electrodes 0.47 eV (94%), with 71% of signs right. In GaN the Fermi level always came out too near the valence band, by up to 1.2 eV. In our own tests, HSE06 in the whole stack differed from its edges alone by a mean of 0.15 eV, and by up to 0.7 (25%). An electrode twice as thick moved two stacks' barriers by up to 0.07 eV (3%), and Quantum ESPRESSO matched VASP's PBEsol barriers to a mean of 0.01 eV (under 1%). Faces of nearly the same energy can have very different barriers, and the search can miss a lower one. Between HfO₂, Hf₀.₅Zr₀.₅O₂ and ZrO₂ on one electrode, beyond the usual shift between those films, 30% of the barriers differed by over 0.25 eV (14% of their mean), and the worst by 2.5 eV, which can reverse the change on switching. So such a difference may come from the face that was found, and not from the film or electrode."]}, {"quantity": "the upward polarisation in the film's middle, as a share of the bulk's at the same strain, after relaxing from the upward state", "methods_and_checks": ["Each is a shorted, periodic stack at 0 K, relaxed in r²SCAN+rVV10 in VASP from one domain, with interfaces that the learned potential PET-MAD proposed. The other methods are single points on that structure. The electrodes are strained onto the film, by amounts and in cells that can differ between members. An alloy is one ordered arrangement. A stack with an electrode of pure Fe, Co or Ni has collinear spin, and any other has no spin, even if it's magnetic. The barriers' changes on switching also miss our mark. Eight are a mean of 0.7 eV (130%) from measured ones, which is worse than guessing no change. SrRuO₃'s screening length on BaTiO₃ is 2.1 and 3.4 times two measured ones. An electrode twice as thick moved two stacks' changes by 0.05 eV (14 and 10%). Faces of nearly the same energy can have very different barriers, and the search can miss a lower one. Between HfO₂, Hf₀.₅Zr₀.₅O₂ and ZrO₂ on one electrode, beyond the usual shift between those films, 30% of the barriers differed by over 0.25 eV (14% of their mean), and the worst by 2.5 eV, which can reverse the change on switching. So such a difference may come from the face that was found, and not from the film or electrode."], "members": [{"member": "AlN", "note": "Its cell has 83 Å², with an electrode strained by up to 6%. It has doubts on a distorted electrode.", "r²SCAN+rVV10": 1.01}, {"member": "GaN", "note": "Its cell has 44 Å², with an electrode strained by up to 8%. The film is reconstructed at the face that the polarisation points towards, which can move a barrier by several tenths of an eV.", "r²SCAN+rVV10": 1.01}, {"member": "ZnO", "note": "Its cell has 45 Å², with an electrode strained by up to 6%. It has doubts on a distorted electrode and the k-mesh. ", "r²SCAN+rVV10": 1.04}]}, {"quantity": "the top electrode's electron barrier with the polarisation pointing away from it, less that with it pointing towards it, in eV", "methods_and_checks": ["Each is a shorted, periodic stack at 0 K, relaxed in r²SCAN+rVV10 in VASP from one domain, with interfaces that the learned potential PET-MAD proposed. The other methods are single points on that structure. The electrodes are strained onto the film, by amounts and in cells that can differ between members. An alloy is one ordered arrangement. A stack with an electrode of pure Fe, Co or Ni has collinear spin, and any other has no spin, even if it's magnetic. A barrier is the distance from the Fermi level to the film's band edge, extrapolated to its outermost cations along the straight line of the electrostatic potential at its middle's atoms, whose slope is the field. In a polar (001) fluorite that line is fitted with a tail from each face, which falls to 31% a plane, so its field is the one that the middle would have without the faces' distortions. A cubic electrode on a perovskite starts from one registry in both polarities, and otherwise each polarity has its own lowest interfaces. A change in their bonding can outweigh the imperfect screening, and reverse the sign. The barriers' changes on switching also miss our mark. Eight are a mean of 0.7 eV (130%) from measured ones, which is worse than guessing no change. SrRuO₃'s screening length on BaTiO₃ is 2.1 and 3.4 times two measured ones. An electrode twice as thick moved two stacks' changes by 0.05 eV (14 and 10%). Faces of nearly the same energy can have very different barriers, and the search can miss a lower one. Between HfO₂, Hf₀.₅Zr₀.₅O₂ and ZrO₂ on one electrode, beyond the usual shift between those films, 30% of the barriers differed by over 0.25 eV (14% of their mean), and the worst by 2.5 eV, which can reverse the change on switching. So such a difference may come from the face that was found, and not from the film or electrode."], "members": [{"member": "AlN", "note": "Its cell has 83 Å², with an electrode strained by up to 6%. It has doubts on a distorted electrode.", "r²SCAN+rVV10": -0.34, "PBEsol": -0.29, "LDA": -0.28, "RPBE": -0.31, "TASK": -0.41}, {"member": "GaN", "note": "Its cell has 44 Å², with an electrode strained by up to 8%. The film is reconstructed at the face that the polarisation points towards, which can move a barrier by several tenths of an eV.", "r²SCAN+rVV10": -0.4, "PBEsol": -0.36, "LDA": -0.35, "RPBE": -0.38}, {"member": "ZnO", "note": "Its cell has 45 Å², with an electrode strained by up to 6%. It has doubts on a distorted electrode and the k-mesh. ", "r²SCAN+rVV10": -1.23, "PBEsol": -1.01, "LDA": -1.01, "RPBE": -1.09}], "agreement": {"margin": 0.05, "all methods": {"on_each_member's_sign": {"agree": 3, "disagree": 0}, "on_each_pair's_order": {"agree": 3, "disagree": 0}}, "PBEsol against r²SCAN+rVV10": {"on_each_member's_sign": {"agree": 3, "disagree": 0}, "on_each_pair's_order": {"agree": 3, "disagree": 0}, "mean_difference": 0.103, "mean_absolute_difference_as_percent_of_the_mean_size": 15.7, "mean_absolute_difference_in_changes_between_members_as_percent_of_their_mean_size": 20.2}, "LDA against r²SCAN+rVV10": {"on_each_member's_sign": {"agree": 3, "disagree": 0}, "on_each_pair's_order": {"agree": 3, "disagree": 0}, "mean_difference": 0.11, "mean_absolute_difference_as_percent_of_the_mean_size": 16.8, "mean_absolute_difference_in_changes_between_members_as_percent_of_their_mean_size": 19.1}, "RPBE against r²SCAN+rVV10": {"on_each_member's_sign": {"agree": 3, "disagree": 0}, "on_each_pair's_order": {"agree": 3, "disagree": 0}, "mean_difference": 0.0633, "mean_absolute_difference_as_percent_of_the_mean_size": 9.6, "mean_absolute_difference_in_changes_between_members_as_percent_of_their_mean_size": 13.5}}}, {"quantity": "the top electrode's effective screening length, in Å", "methods_and_checks": ["Each is a shorted, periodic stack at 0 K, relaxed in r²SCAN+rVV10 in VASP from one domain, with interfaces that the learned potential PET-MAD proposed. The other methods are single points on that structure. The electrodes are strained onto the film, by amounts and in cells that can differ between members. An alloy is one ordered arrangement. A stack with an electrode of pure Fe, Co or Ni has collinear spin, and any other has no spin, even if it's magnetic. A barrier is the distance from the Fermi level to the film's band edge, extrapolated to its outermost cations along the straight line of the electrostatic potential at its middle's atoms, whose slope is the field. In a polar (001) fluorite that line is fitted with a tail from each face, which falls to 31% a plane, so its field is the one that the middle would have without the faces' distortions. The effective screening length is ε₀ times the barrier's change on switching, over the displacement field's. A cubic electrode on a perovskite starts from one registry in both polarities, and otherwise each polarity has its own lowest interfaces. A change in their bonding can outweigh the imperfect screening, and reverse the sign. The barriers' changes on switching also miss our mark. Eight are a mean of 0.7 eV (130%) from measured ones, which is worse than guessing no change. SrRuO₃'s screening length on BaTiO₃ is 2.1 and 3.4 times two measured ones. An electrode twice as thick moved two stacks' changes by 0.05 eV (14 and 10%). Faces of nearly the same energy can have very different barriers, and the search can miss a lower one. Between HfO₂, Hf₀.₅Zr₀.₅O₂ and ZrO₂ on one electrode, beyond the usual shift between those films, 30% of the barriers differed by over 0.25 eV (14% of their mean), and the worst by 2.5 eV, which can reverse the change on switching. So such a difference may come from the face that was found, and not from the film or electrode."], "members": [{"member": "AlN", "note": "Its cell has 83 Å², with an electrode strained by up to 6%. It has doubts on a distorted electrode.", "r²SCAN+rVV10": -0.011}, {"member": "GaN", "note": "Its cell has 44 Å², with an electrode strained by up to 8%. The film is reconstructed at the face that the polarisation points towards, which can move a barrier by several tenths of an eV.", "r²SCAN+rVV10": -0.013}, {"member": "ZnO", "note": "Its cell has 45 Å², with an electrode strained by up to 6%. It has doubts on a distorted electrode and the k-mesh. ", "r²SCAN+rVV10": -0.06}]}, {"quantity": "the field along the polarisation, in MV/cm", "methods_and_checks": ["Each is a shorted, periodic stack at 0 K, relaxed in r²SCAN+rVV10 in VASP from one domain, with interfaces that the learned potential PET-MAD proposed. The other methods are single points on that structure. The electrodes are strained onto the film, by amounts and in cells that can differ between members. An alloy is one ordered arrangement. A stack with an electrode of pure Fe, Co or Ni has collinear spin, and any other has no spin, even if it's magnetic. A barrier is the distance from the Fermi level to the film's band edge, extrapolated to its outermost cations along the straight line of the electrostatic potential at its middle's atoms, whose slope is the field. In a polar (001) fluorite that line is fitted with a tail from each face, which falls to 31% a plane, so its field is the one that the middle would have without the faces' distortions. A cubic electrode on a perovskite starts from one registry in both polarities, and otherwise each polarity has its own lowest interfaces. A change in their bonding can outweigh the imperfect screening, and reverse the sign. The barriers' changes on switching also miss our mark. Eight are a mean of 0.7 eV (130%) from measured ones, which is worse than guessing no change. SrRuO₃'s screening length on BaTiO₃ is 2.1 and 3.4 times two measured ones. An electrode twice as thick moved two stacks' changes by 0.05 eV (14 and 10%). Faces of nearly the same energy can have very different barriers, and the search can miss a lower one. Between HfO₂, Hf₀.₅Zr₀.₅O₂ and ZrO₂ on one electrode, beyond the usual shift between those films, 30% of the barriers differed by over 0.25 eV (14% of their mean), and the worst by 2.5 eV, which can reverse the change on switching. So such a difference may come from the face that was found, and not from the film or electrode."], "members": [{"member": "AlN", "note": "Its cell has 83 Å², with an electrode strained by up to 6%. It has doubts on a distorted electrode.", "r²SCAN+rVV10": 1.97, "PBEsol": 1.69, "LDA": 1.61, "RPBE": 1.8, "TASK": 2.36}, {"member": "GaN", "note": "Its cell has 44 Å², with an electrode strained by up to 8%. The film is reconstructed at the face that the polarisation points towards, which can move a barrier by several tenths of an eV.", "r²SCAN+rVV10": 2.22, "PBEsol": 2.0, "LDA": 1.94, "RPBE": 2.09}, {"member": "ZnO", "note": "Its cell has 45 Å², with an electrode strained by up to 6%. It has doubts on a distorted electrode and the k-mesh. ", "r²SCAN+rVV10": 6.71, "PBEsol": 5.49, "LDA": 5.52, "RPBE": 5.95}], "agreement": {"margin": 0.3, "all methods": {"on_each_member's_sign": {"agree": 3, "disagree": 0}, "on_each_pair's_order": {"agree": 2, "disagree": 0, "too_close_to_tell": 1}}, "PBEsol against r²SCAN+rVV10": {"on_each_member's_sign": {"agree": 3, "disagree": 0}, "on_each_pair's_order": {"agree": 2, "disagree": 0, "too_close_to_tell": 1}, "mean_difference": -0.573, "mean_absolute_difference_as_percent_of_the_mean_size": 15.8, "mean_absolute_difference_in_changes_between_members_as_percent_of_their_mean_size": 21.1}, "LDA against r²SCAN+rVV10": {"on_each_member's_sign": {"agree": 3, "disagree": 0}, "on_each_pair's_order": {"agree": 2, "disagree": 0, "too_close_to_tell": 1}, "mean_difference": -0.61, "mean_absolute_difference_as_percent_of_the_mean_size": 16.8, "mean_absolute_difference_in_changes_between_members_as_percent_of_their_mean_size": 19.2}, "RPBE against r²SCAN+rVV10": {"on_each_member's_sign": {"agree": 3, "disagree": 0}, "on_each_pair's_order": {"agree": 2, "disagree": 0, "too_close_to_tell": 1}, "mean_difference": -0.353, "mean_absolute_difference_as_percent_of_the_mean_size": 9.7, "mean_absolute_difference_in_changes_between_members_as_percent_of_their_mean_size": 13.3}}}]}